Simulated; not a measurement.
{"formula": "Tl4PbTe3", "space_group": "I4/mcm", "property": "relaxed structure and ground state", "method": {"name": "vdW-DF3-opt2", "program": "VASP 6.6.1", "in_general": "The crystal is relaxed with density functional theory in VASP, a plane-wave PAW code, using vdW-DF3-opt2, a nonlocal van der Waals functional, with spin. DFT starts from a learned potential's guess (PET-MAD or PET-OMat) where that lies near the starting structure, and from the starting structure too where the guess goes far. A few collinear magnetic orders are tried wherever a moment survives, and the relaxation keeps the starting symmetry unless such an order lowers it. All this is at 0 K, for perfectly ordered crystals, without zero-point energy, spin–orbit coupling or a Hubbard U. VASP gives the energies, forces and stresses, and our own optimiser moves the atoms and the cell, with the stress corrected for the finite cutoff.", "caveats": ["Spin–orbit coupling, which is left out, may narrow or close this gap. In our tests on 186 insulators with lead, pooled over methods from PBE and r²SCAN to hybrids and G₀W₀, it took 0.3 eV off the gap in the median, and up to 1.4."]}, "values": {"volume_Å3_per_atom": 32.46, "density_g_per_cm3": 9.0, "formation_energy_eV_per_atom": -0.318, "band_gap_eV": 0.07, "least_direct_gap_eV": 0.07, "magnetic_order": "none"}, "structure": {"cell": {"a": 8.873, "c": 13.193}, "sites": [["Tl", "16l", 0.1463, 0.6463, 0.1599], ["Pb", "4c", 0, 0, 0], ["Te", "4a", 0, 0, 0.25], ["Te", "8h", 0.3375, 0.8375, 0]], "relaxed_in": "vdW-DF3-opt2", "starting_structure": "a measured one from the Crystallography Open Database", "before_relaxation": {"space_group": "I4/mcm", "cell": {"a": 8.849, "c": 13.059}, "sites": [["Tl", "16l", 0.1476, 0.6476, 0.162], ["Pb", "4c", 0, 0, 0], ["Te", "4a", 0, 0, 0.25], ["Te", "8h", 0.336, 0.836, 0]]}}, "measured": ["Measured at an unlisted temperature: a = 8.849 Å and c = 13.059 Å (Inorganic Materials (USSR) 24, 1265, 1988; COD 1539243). The relaxed volume is 1.6% larger. In the measured cell, the relaxed fractional coordinates put every atom within 0.04 Å of its measured place."], "notes_on_the_results": {"notes": ["Relaxed Tl₄PbTe₃: space group I4/mcm, 16 atoms in the primitive cell, 32.46 Å³ per atom, 9.00 g/cm³", "Neighbours: Tl has 5 Te (1 at 3.19, 2 at 3.46 and 2 at 3.60 Å) and 4 Tl (3 at 3.52 and 1 at 3.67 Å). Pb has 6 Te (2 at 3.30 and 4 at 3.32 Å) [PbTe₆ octahedron]. Te1 has 2 Pb at 3.30 Å and 8 Tl at 3.60 Å. Te2 has 6 Tl (2 at 3.19 and 4 at 3.46 Å) and 2 Pb at 3.32 Å. The shortest Tl–Pb distance is 4.00 Å.", "Formation energy: −0.318 eV per atom, from hcp Tl (space group P6_3/mmc), fcc Pb (space group Fm-3m) and trigonal Te (space group P3_121).", "Magnetism: no moments survive from a start with parallel spins.", "Band gap (vdW-DF3-opt2): 0.07 eV, direct, at Γ. Spin–orbit coupling, which is left out, may narrow or close this gap. In our tests on 186 insulators with lead, pooled over methods from PBE and r²SCAN to hybrids and G₀W₀, it took 0.3 eV off the gap in the median, and up to 1.4."]}, "run_times": {"this_calculation": ["VASP, vdW-DF3-opt2 single point (16 atoms, 2×2×2 k-mesh, spin-polarised, light settings): 2.3 min on 32 vCPUs (Intel Xeon).", "The learned potential PET-OMat, finite-difference Hessian to precondition DFT's relaxation, 3 runs (16 atoms): 8 to 12 s each on 4 vCPUs (Intel Xeon), summing to 29 s.", "VASP, vdW-DF3-opt2 relaxation, 3 runs (16 atoms): from 3.8 min (16 k-points, 4 steps) to 8.8 min (75 k-points, 4 steps) on 32 vCPUs, summing to 19 min.", "VASP, vdW-DF3-opt2 single point with band energies (16 atoms, 5×5×5 k-mesh, bands at 48 k-points): 6.3 min on 32 vCPUs (AMD EPYC).", "Together these used 15 vCPU-hours."]}}